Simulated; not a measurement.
{"material": "La3Al11", "space_group": "Immm (71)", "method": "Plane-wave PAW DFT in our DFT code, on a perfect, fully ordered crystal, which may really be disordered, or stable only at another pressure or temperature. The main method, r²SCAN, relaxed it at 0 K within its space group, and searched its primitive cell for a lower electronic or magnetic state. Its Fermi surface is in r²SCAN, PBEsol, LAK (the meta-GGA of Lebeda, Aschebrock and Kümmel), HSE06 and r²SCAN with spin–orbit coupling, all from that structure and any moments, with no further search. Spin–orbit coupling is left out unless it's named. The interpolated bands were cut into sheets at a row of energies, for a thermal mean at 295 K, and Chambers's formula was summed over the electrons' semiclassical orbits on them, without magnetic breakdown. Except in any section on phonons, the scattering isn't calculated. Every state is assumed to have either the same mean free path λ or the same relaxation time, whose size then cancels from the weak-field Hall coefficient. In r²SCAN, PBEsol, LAK, HSE06 and r²SCAN with spin–orbit coupling the sheets are the program's coarser ones, since the run with the usual ones failed. The Hall tensors for assumed scattering in r²SCAN, PBEsol, LAK, HSE06 and r²SCAN with spin–orbit coupling, at 295 K, and any bands' parts of them, come instead from further runs, in which our own code summed the weak-field limit of Chambers's formula over the sheets' triangles, with no orbits. Those sheets were cut at the usual accuracy.", "definitions": "The Hall tensor R is that of E = (R B) × J, and is negative for electrons. Its mean is a third of its trace. The Hall density is 1/|eR|, from that mean, and counts the carriers only for a single round pocket. ρλ is the resistivity times an equal path, and its mean is that of the mean conductivity. The Hall mobility is the size of the mean R over the mean resistivity, so in an anisotropic metal it mixes directions. It's left out where the anisotropy is extreme, or puts it above the mobility for every choice of axes. The ballistic conductance is per area of the named plane. x lies along a, y in the plane of a and b, and z at right angles to both.", "tests": "Our tests, as shares of a Hall tensor's largest component (or of 0.5e-10 m³/C, if that is more), for assumed scattering: in the main method, finer meshes and sheets moved about 4,000 metals' tensors at 0 K by a median 0.3%, about one in 100 by over 10%, and the worst by 56%. Our own sum over the triangles stands in for the orbits where the usual sheets failed, where ρλ differs over tenfold between directions, or where the tensors at 0 and 295 K lie very far apart. In PBEsol, VASP with BoltzTraP2 repeated 131 cells of up to 8 atoms within a median 2.5% for equal paths and 5% for equal times, though a tenth were over about 20% off, and the worst 73%. The finer settings moved the mean transverse magnetoresistance at 100 T nm by a median 0.3% of itself and up to 20%, where it's over 0.001%. HSE06's k-mesh is twice as coarse as the others', and neither it nor the phonons' meshes were tested.", "lab_check": "Our Hall coefficients missed their lab check, which was fixed beforehand for equal paths. In 15 nonmagnetic compounds at room temperature, two of them silicides and none an aluminide, the main method's differed from the measured ones by a median 59%, with one sign wrong, and 5 of 14 elements' signs were wrong too. For equal times the compounds' differed by 57%, with no sign wrong. With the phonons' own scattering they differed by 39%, with no sign wrong, in the 14 that gave a value. Most of the measurements are of films or were read off figures, and three doubtful ones were left out. Other studies of three of our worst misses, which we looked for only afterwards, differ from those used by up to tenfold and lie nearer to ours, so these figures may overstate our errors up to twofold.", "series": ["The Al–La system: Hall coefficients"], "doubts": ["Some of these results are doubtful; see the notes after them."], "with_the_phonons'_scattering": "Its phonons weren't calculated, so its stability is unchecked too.", "Hall_coefficient_at_295_K_for_assumed_scattering_1e-10_m3_C": {"r²SCAN": {"equal_mean_free_paths": {"field along a": -3.0, "field along b": -0.277, "field along c": 0.187, "mean": -1.03}, "equal_relaxation_times": {"field along a": -2.08, "field along b": 1.52, "field along c": 0.852, "mean": 0.1}}, "PBEsol": {"equal_mean_free_paths": {"field along a": -4.56, "field along b": -1.57, "field along c": -1.12, "mean": -2.42}, "equal_relaxation_times": {"field along a": -3.75, "field along b": 0.063, "field along c": 0.582, "mean": -1.04}}, "LAK": {"equal_mean_free_paths": {"field along a": -1.85, "field along b": -0.531, "field along c": 1.06, "mean": -0.44}, "equal_relaxation_times": {"field along a": -0.624, "field along b": 2.29, "field along c": 1.83, "mean": 1.17}}, "HSE06": {"equal_mean_free_paths": {"field along a": -3.53, "field along b": -0.167, "field along c": 0.749, "mean": -0.983}, "equal_relaxation_times": {"field along a": -2.79, "field along b": 1.64, "field along c": 1.44, "mean": 0.095}}, "r²SCAN with spin–orbit coupling": {"equal_mean_free_paths": {"field along a": -2.98, "field along b": -0.113, "field along c": 0.31, "mean": -0.929}, "equal_relaxation_times": {"field along a": -2.46, "field along b": 1.66, "field along c": 0.79, "mean": -0.004}}}, "its_mean_for_equal_paths": {"sign": "All 5 methods with a value have it negative, though they share that assumption.", "range_across_methods_1e-10_m3_C": 1.98, "as_percent_of_their_mean_size": 170.0, "equal_times_give_the_opposite_sign_in": ["r²SCAN", "LAK", "HSE06"]}, "from_that_mean": {"PBEsol": {"sign": "as of electrons", "Hall_density_1e22_per_cm3": 2.58, "Hall_density_per_atom": 0.543, "Hall_mobility_for_each_nm_of_path_cm2_V_s": 0.993}, "r²SCAN with spin–orbit coupling": {"sign": "as of electrons", "Hall_density_1e22_per_cm3": 6.72, "Hall_density_per_atom": 1.41, "Hall_mobility_for_each_nm_of_path_cm2_V_s": 0.358}}, "by_band_in_r²SCAN_for_equal_paths": {"about": "The bands near the Fermi level, upwards in energy, but for those with next to no part. Two that a screw axis sticks together on a face of the zone count as one.", "bands": [{"percent_of_the_conductivity": 0.1, "part_of_the_mean_Hall_coefficient_1e-10_m3_C": 0.273}, {"percent_of_the_conductivity": 46.7, "part_of_the_mean_Hall_coefficient_1e-10_m3_C": 10.6}, {"percent_of_the_conductivity": 48.9, "part_of_the_mean_Hall_coefficient_1e-10_m3_C": -8.29}, {"percent_of_the_conductivity": 4.2, "part_of_the_mean_Hall_coefficient_1e-10_m3_C": -3.6}, {"percent_of_the_conductivity": 0.0, "part_of_the_mean_Hall_coefficient_1e-10_m3_C": -0.034}]}, "magnetoresistance": {"about": "The rise of the resistivity in a field, in % and to no finer than 0.001, for equal paths. It depends only on the field times the path. A mean is over fields and currents along x, y and z. These values have no lab check.", "transverse_mean": {"r²SCAN": {"100 T nm": 6.7, "1000 T nm": 110.0}, "PBEsol": {"100 T nm": 7.0, "1000 T nm": 110.0}, "LAK": {"100 T nm": 6.7, "1000 T nm": 110.0}, "HSE06": {"100 T nm": 6.7, "1000 T nm": 110.0}, "r²SCAN with spin–orbit coupling": {"100 T nm": 6.3, "1000 T nm": 110.0}}, "longitudinal_mean": {"r²SCAN": {"100 T nm": 3.7, "1000 T nm": 39.0}, "PBEsol": {"100 T nm": 3.8, "1000 T nm": 40.0}, "LAK": {"100 T nm": 3.7, "1000 T nm": 39.0}, "HSE06": {"100 T nm": 3.6, "1000 T nm": 38.0}, "r²SCAN with spin–orbit coupling": {"100 T nm": 3.3, "1000 T nm": 37.0}}, "in_r²SCAN_at_100_T_nm": {"field along x": {"current along x": 3.9, "current along y": 7.0, "current along z": 6.7}, "field along y": {"current along x": 6.3, "current along y": 3.6, "current along z": 6.6}, "field along z": {"current along x": 6.6, "current along y": 6.9, "current along z": 3.5}}}, "Fermi_surface": {"r²SCAN": {"rho_lambda_1e-16_ohm_m2": {"along a": 27.2, "along b": 24.7, "along c": 24.9, "mean": 25.5}, "mean_speed_1e5_m_s": 6.57, "ballistic_conductance_1e15_S_m2": {"(001)": 0.294, "(100)": 0.283, "(010)": 0.295, "(110)": 0.287, "(101)": 0.284, "(011)": 0.301, "(111)": 0.287}}, "PBEsol": {"rho_lambda_1e-16_ohm_m2": {"along a": 25.5, "along b": 23.4, "along c": 24.2, "mean": 24.3}, "mean_speed_1e5_m_s": 6.13, "ballistic_conductance_1e15_S_m2": {"(001)": 0.306, "(100)": 0.302, "(010)": 0.312, "(110)": 0.305, "(101)": 0.302, "(011)": 0.317, "(111)": 0.304}}, "LAK": {"rho_lambda_1e-16_ohm_m2": {"along a": 28.5, "along b": 25.1, "along c": 25.3, "mean": 26.2}, "mean_speed_1e5_m_s": 6.7, "ballistic_conductance_1e15_S_m2": {"(001)": 0.289, "(100)": 0.272, "(010)": 0.289, "(110)": 0.278, "(101)": 0.274, "(011)": 0.295, "(111)": 0.277}}, "HSE06": {"rho_lambda_1e-16_ohm_m2": {"along a": 28.0, "along b": 24.8, "along c": 25.5, "mean": 26.0}, "mean_speed_1e5_m_s": 7.4, "ballistic_conductance_1e15_S_m2": {"(001)": 0.288, "(100)": 0.275, "(010)": 0.292, "(110)": 0.281, "(101)": 0.277, "(011)": 0.297, "(111)": 0.28}}, "r²SCAN with spin–orbit coupling": {"rho_lambda_1e-16_ohm_m2": {"along a": 27.5, "along b": 25.2, "along c": 25.3, "mean": 25.9}, "mean_speed_1e5_m_s": 6.53, "ballistic_conductance_1e15_S_m2": {"(001)": 0.29, "(100)": 0.279, "(010)": 0.29, "(110)": 0.283, "(101)": 0.28, "(011)": 0.296, "(111)": 0.283}}}, "at_0_K": {"Hall_coefficient_1e-10_m3_C": {"r²SCAN": {"equal_mean_free_paths": {"field along a": -2.78, "field along b": 2.82, "field along c": 3.1, "mean": 1.05}, "equal_relaxation_times": {"field along a": -1.49, "field along b": 3.03, "field along c": 2.65, "mean": 1.4}}}, "largest_change_of_a_component_with_finer_meshes_and_sheets_in_r²SCAN": {"equal_mean_free_paths": {"1e-10_m3_C": 0.016, "percent_of_the_largest_component": 0.5}, "equal_relaxation_times": {"1e-10_m3_C": 0.018, "percent_of_the_largest_component": 0.6}}}, "copper_calculated_likewise": {"Hall_coefficient_at_295_K_1e-10_m3_C": {"with_the_phonons'_scattering": {"r²SCAN": -0.399, "PBEsol": -0.389, "RPBE": -0.477}, "equal_mean_free_paths": {"r²SCAN": -0.357, "PBEsol": -0.358, "LAK": -0.35, "HSE06": -0.375}, "equal_relaxation_times": {"r²SCAN": -0.452, "PBEsol": -0.453, "LAK": -0.444, "HSE06": -0.472}}, "transverse_magnetoresistance_at_100_T_nm_percent": {"r²SCAN": 0.027, "PBEsol": 0.027, "LAK": 0.027, "HSE06": 0.028}}, "structure_in_r²SCAN": {"conventional_cell": {"lengths_A": [4.4367, 10.0745, 13.1594], "angles_deg": [90.0, 90.0, 90.0]}, "primitive_vectors_A": [[-2.2183, 5.0373, 6.5797], [2.2183, -5.0373, 6.5797], [2.2183, 5.0373, -6.5797]], "fractional_sites": [["La", 0.0, 0.0, 0.0], ["La", 0.3162, 0.3162, 0.0], ["La", 0.6838, 0.6838, 0.0], ["Al", 0.5, 0.0, 0.5], ["Al", 0.7161, 0.5, 0.2161], ["Al", 0.2839, 0.5, 0.7839], ["Al", 0.4102, 0.136, 0.2743], ["Al", 0.8617, 0.136, 0.7257], ["Al", 0.1383, 0.864, 0.2743], ["Al", 0.5898, 0.864, 0.7257], ["Al", 0.7009, 0.3341, 0.3668], ["Al", 0.9674, 0.3341, 0.6332], ["Al", 0.0326, 0.6659, 0.3668], ["Al", 0.2991, 0.6659, 0.6332]]}, "notes_on_the_results": {"doubts": ["The mean Hall coefficient's sign depends on the scattering: r²SCAN's for equal paths is the opposite of that for equal times, and so may be wrong.", "In r²SCAN its bands' parts of the mean Hall coefficient for equal paths nearly cancel, so unequal scattering could change even its sign.", "In LAK the Hall tensor's terms change sharply with energy, which our row of energies may not resolve, so at 295 K it may be 10% off or more."]}, "run_times": ["r²SCAN relaxation of the crystal, with a search for lower electronic states, in our DFT code (14 atoms): 725 s on 32 vCPUs (AMD EPYC).", "r²SCAN Fermi sheets at 295 K, with their orbits in a magnetic field, in our DFT code, in which at least one calculation stopped for want of memory: 210 s on 16 vCPUs (AMD EPYC).", "r²SCAN Fermi sheets at 295 K, with their orbits in a magnetic field, in our DFT code (14 atoms): 138 s on 16 vCPUs (AMD EPYC).", "r²SCAN Fermi sheets at 0 K, with their orbits in a magnetic field, in our DFT code, 2 runs (14 atoms): 97 to 196 s each on 16 vCPUs (AMD EPYC).", "PBEsol Fermi sheets at 295 K, with their orbits in a magnetic field, in our DFT code, in which at least one calculation stopped for want of memory: 332 s on 16 vCPUs (Intel Xeon).", "PBEsol Fermi sheets at 295 K, with their orbits in a magnetic field, in our DFT code (14 atoms): 340 s on 16 vCPUs (Intel Xeon).", "LAK Fermi sheets at 295 K, with their orbits in a magnetic field, in our DFT code, in which at least one calculation stopped for want of memory: 176 s on 16 vCPUs (AMD EPYC).", "LAK Fermi sheets at 295 K, with their orbits in a magnetic field, in our DFT code (14 atoms): 129 s on 16 vCPUs (AMD EPYC).", "HSE06 Fermi sheets at 295 K, with their orbits in a magnetic field, in our DFT code, in which at least one calculation stopped for want of memory: 638 s on 16 vCPUs (Intel Xeon).", "HSE06 Fermi sheets at 295 K, with their orbits in a magnetic field, in our DFT code (14 atoms): 333 s on 16 vCPUs (Intel Xeon).", "r²SCAN with spin–orbit coupling Fermi sheets at 295 K, with their orbits in a magnetic field, in our DFT code, in which at least one calculation stopped for want of memory: 905 s on 16 vCPUs (Intel Xeon).", "r²SCAN with spin–orbit coupling Fermi sheets at 295 K, with their orbits in a magnetic field, in our DFT code (14 atoms): 384 s on 16 vCPUs (Intel Xeon).", "r²SCAN Fermi sheets at 295 K, for the sum over their triangles, in our DFT code (14 atoms): 2,193 s on 16 vCPUs (Intel Xeon).", "PBEsol Fermi sheets at 295 K, for the sum over their triangles, in our DFT code, in which at least one calculation stopped for want of memory: 86 s on 16 vCPUs (AMD EPYC).", "PBEsol Fermi sheets at 295 K, for the sum over their triangles, in our DFT code (14 atoms): 933 s on 32 vCPUs (AMD EPYC).", "LAK Fermi sheets at 295 K, for the sum over their triangles, in our DFT code (14 atoms): 1,218 s on 16 vCPUs (AMD EPYC).", "HSE06 Fermi sheets at 295 K, for the sum over their triangles, in our DFT code (14 atoms): 2,858 s on 16 vCPUs (Intel Xeon).", "r²SCAN with spin–orbit coupling Fermi sheets at 295 K, for the sum over their triangles, in our DFT code, in which at least one calculation stopped for want of memory: 202 s on 16 vCPUs (AMD EPYC).", "r²SCAN with spin–orbit coupling Fermi sheets at 295 K, for the sum over their triangles, in our DFT code (14 atoms): 3,337 s on 32 vCPUs (AMD EPYC)."]}